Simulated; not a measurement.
{"formula": "Hf9Mo4S", "space_group": "P6_3/mmc", "property": "Bader charges", "method": {"name": "r²SCAN, with Bader's analysis of the density", "program": "our DFT code", "known_error": "In our tests on over 100 crystals, our DFT code's and VASP's mean charges of an element differed by 0.01 e in the median, and by about 0.3 e at most, in perchlorates, where our DFT code's match a calculation with all the electrons."}, "notes": ["Sites are numbered by element in the order of the structure's list, and are given only where an element's atoms differ by 0.05 e or more.", "A Bader charge is not an oxidation state: in a salt it's usually smaller, and in an alloy it also counts how the atoms share the space.", "Our own script averages the atoms' charges, and gives any maximum of the density on a bond between two like atoms of a non-metal or metalloid to those atoms.", "Electrons between the atoms, as in an electride, count as an atom's unless the density has a maximum there.", "The values leave out spin–orbit coupling."], "values": {"mean_charges_e": {"Hf": 0.78, "Mo": -1.32, "S": -1.75}, "charges_of_unlike_sites_e": {"Hf1": 0.55, "Hf2": 0.9, "Mo1": -0.74, "Mo2": -1.52}, "mean_basin_volumes_Å3": {"Hf": 18.6, "Mo": 21.8, "S": 21.5}}, "structure": {"cell": {"a": 8.665, "c": 8.5}, "sites": [["Hf", "6h", 0.543, 0.086, 0.25], ["Hf", "12k", 0.1969, 0.3938, 0.0495], ["Mo", "2a", 0, 0, 0], ["Mo", "6h", 0.8897, 0.7794, 0.25], ["S", "2c", "1/3", "2/3", 0.25]], "relaxed_in": "r²SCAN", "starting_structure": "a calculated one from the Materials Project"}, "ground_state": {"method": "r²SCAN", "program": "our DFT code", "energy_above_hull_meV_per_atom": 8, "magnetic_order": "none"}, "run_times": {"this_property": ["Our DFT code, r²SCAN single point with Bader charges (28 atoms, 6×6×6 k-mesh): 89 s on 16 vCPUs (AMD EPYC)."]}}